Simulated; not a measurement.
{"film": "amorphous In–Ga–Zn oxide (In:Ga:Zn = 5:1:6)", "defect": "one F in place of an O", "series": "F atoms in place of O in amorphous In–Ga–Zn oxide (In:Ga:Zn = 5:1:6), from site to site", "method": "Plane-wave PAW DFT in our DFT code, at the one k-point (¼, ¼, ¼) and at the film's own fixed lattice. r²SCAN found the structures, with the middle of a smooth cutoff at 330 eV in the searches and then at 540 eV. HSE06, DD-PBE0 and HISS are single points at those structures, at 510 eV. DD-PBE0 has 1/ε∞ = 0.256 of exact exchange, by the film's calculated ε∞, and HISS is a double range-separated hybrid. An even number of electrons was relaxed without spin, and then tested for a lower magnetic state in r²SCAN, but not in the hybrids. \"HSE06, relaxed\" is no single point, but has each structure converged again in HSE06. At each charge DFT relaxed starting structures about the site. Where a first round of those gave a form of the wanted sort, with an even number of electrons, a learned potential proposed more. The lowest form of that sort was taken, which needn't be the lowest in the cell. Where hops were searched, it then settled, step by step, into any lower minimum that it reaches with its charge kept, either over less than 0.2 eV or, if that minimum is no hop away, by a way no higher than its lowest hop. The film wasn't annealed about it. At +1 it's the ion F⁻ at the chosen O's site, or within 2.5 Å of it. At −1, r²SCAN searched for a form that traps two further electrons on metals, of which one lies within 4.2 Å of that site or of the ion. Where there is none, or the level (+1/−1) lies over the conduction edge, it's a shallow donor as far as this search shows, and any such trap is at most metastable. Its starts had the ion at or beside its site, so that form and level are for an ion that has had no time to diffuse away. Parting into a neutral vacancy and a distant ion is often lower, and is estimated apart, where both were calculated. That adds the vacancy's formation energy to that of the added ion that is its cell's lowest in r²SCAN, with no interaction or barrier. Charge 0 wasn't searched, since all three traps of one electron that we tested gave it to the band in a larger cell. A formation energy has the Fermi level at the same method's conduction edge, counts F from ½F₂ and O from ½O₂ at rest, and has Kumagai and Oba's correction for a charge's images. A level (q/q′) is the Fermi level at which those charges' lowest forms tie. Unless they say otherwise, levels are counted from the same method's conduction edge in the perfect cell, with its atoms at rest, so a positive one is in the band. The valence edge is that cell's highest filled level, and a level under it means that the holes would rather be in the band. Two charges' forms may lie at different places, and what is calculated from both then includes the energy of that move. The edges are from a 2×2×2 mesh through Γ. Electrons that spread over more than a quarter of the atoms are the band's, and give no value. Atoms' charges and spins, lengths and harmonic wavenumbers are r²SCAN's, the last with all but the defect's own atoms held. A free energy adds the ideal gases, those atoms' modes and an O₂'s spin states, less the chosen O's three modes for each O of the film that those atoms include or replace, and no other change in the film's vibrations or edges. To see whether the glass itself had relaxed, each of r²SCAN's forms was undone and relaxed, which can miss a gain. A form one hop away wasn't, and may include one. It's the end of a hop that was recorded, and others may end lower. In, Ga and Zn count as bonded to O, F or N within 2.65, 2.35 and 2.5 Å, and to Cl within 0.35 more. Two anions are bonded within 2.1 Å, or 2.3 with Cl. A metal's count of O leaves out an added O₂. Its bond to O is broken or made if it passes that length by 0.15 Å on both sides. Coordinates are in Å from the middle of the defect's anions, or from the O that has most of a lone hole, as are a form's distances to the chosen site and to other forms. The film's change leaves out any atom that is added or taken out, with its bonds.", "film's_making": "The film is modelled by 7 cubic, periodic and stoichiometric cells of 162 atoms, with no surface and no hydrogen of their own. A learned potential cooled each from a melt, at 10 K/ps from 1,900 to 700 K, at no pressure. 1 more of this film's cells was dropped for beginning to crystallise. r²SCAN relaxed the cells to zero pressure, though a cube keeps a shear stress of about 1 GPa, and aged them: it put a vacancy (neutral, and +2) or a proton at each O, or a hydride beside each metal atom, relaxed, undid that and relaxed again, and kept any form that was over 0.04 eV lower with no O–O or metal–metal bond. A wider search can still find lower ones. A sputtered or ALD film isn't made so, and its structure may differ.", "known_errors": "At 30 sites of ten such defects in three compositions, r²SCAN's search was repeated with up to twice the starts and other random shakes. Of their 55 forms, 51 kept their energy within 0.05 eV. The other four differed by 0.3 to 0.5 eV (20 to 35% of r²SCAN's mean gap), two each way, so a search can miss a lower form. The two that fell were among the five traps beside F or Cl, so the level (+1/−1) may well be too high, there by 0.15 eV. In cells four times as large, relaxed again in r²SCAN at the lower cutoff and with no new search, 55 formation energies moved by 0.13 eV, and 39 levels by 0.12 (root mean squares; both about 9% of that gap). Those of charged added O, of two holes and of two trapped electrons moved by up to 0.5. At the same structures, 16 r²SCAN levels differed in VASP by 0.04 eV, and 47 formation energies by 0.08 (root mean squares; 3 and 6% of that gap). From each method's conduction edge, 27 two-electron levels of added O, and of N, F or Cl in an O's place, lay on average 0.60 eV higher in r²SCAN than in the RPA with G₀W₀'s edge, and 0.42 higher in HSE06 (20 and 14% of G₀W₀'s gap). DD-PBE0's and HISS's differed from the RPA's by 2 and 4% of it (root mean squares).", "lab_check": "No energy or level of this defect in an amorphous film was compared with a measurement, so those and their trends with composition are unchecked. In crystals, the enthalpies of making ZnF₂ and GaF₃ from their metals' oxides and F₂, with O₂ given off, were compared with measured ones, at 298 K and with r²SCAN's harmonic modes. HSE06's were 2.5% off (0.05 eV for each F; a root mean square), within our bar of 0.2 eV, r²SCAN's and DD-PBE0's 3%, and HISS's 6%. In crystalline In₂O₃ and ZnO, r²SCAN's search found no form that traps further electrons. That agrees with measured films of In₂O₃ and (Mg,Zn)O, in which F is a shallow donor, though most of their F gives no carrier. HSE06's gap of amorphous InGaZnO₄ is 21% under measured ones, and DD-PBE0's and HISS's are 8 to 9% over.", "cell": {"atoms": "In30 Ga6 Zn36 O90", "side_Å": 12.76, "film's_density_g/cm³": 6.14}, "site": "cell 2, site 145 (In3), an O that was chosen at random, apart from its cell's others", "that_O_in_the_perfect_film": {"its_metals_(and_how_many_O_each_has)": "In at 2.14 Å (6 O), In at 2.20 Å (5 O), In at 2.21 Å (6 O)", "Bader_charge_e": -1.31, "electron's_potential_energy_over_the_mean_at_O_eV": 0.41, "atoms_within_3.5_Å_of_it_xyz": "O 0.00 0.00 0.00; In 0.00 0.69 2.03; In -0.48 1.91 -0.98; In -1.66 -1.03 -1.03; In 1.78 -0.64 -1.88; O -0.09 -1.48 -2.33; O -0.36 2.61 1.01; O -2.05 0.93 -1.90; O 1.28 1.53 -2.25; O -1.44 -2.69 0.38; O 2.07 1.24 1.93; O -0.03 -1.38 2.86; In 0.40 -2.95 1.34; Zn 3.19 -0.21 1.25; O -3.39 -0.67 0.21; O -2.10 0.65 2.71"}, "cell's_gap_eV": {"r²SCAN": 1.1, "HSE06": 2.17, "DD-PBE0": 2.92, "HISS": 3.07, "HSE06, relaxed": 2.24}, "calculated_static_permittivity_in_the_correction": 13.6, "charges": [{"charge": "+1", "starting_structures": "23", "it_is": "a fluoride ion", "its_anions": [{"atom": "F", "its_metals_(and_how_many_O_each_has)": "In at 2.17 Å (5 O), In at 2.28 Å (5 O), In at 2.38 Å (4 O)", "Bader_charge_e": -0.81}], "from_the_chosen_site_Å": 0.32, "film's_change": {"furthest_move": "Zn by 0.68 Å", "move_over_0.5_Å": "1 Zn and 2 O", "bonds_broken": "1 Zn–O", "bonds_made": "1 In–O and 2 Zn–O"}, "atoms_within_3.5_Å_xyz": "F 0.00 0.00 0.00; In 0.24 0.74 2.03; In -1.54 -1.15 -1.22; In -0.33 2.02 -1.22; O -0.12 2.57 0.77; O 0.18 -1.52 -2.31; O -1.78 0.86 -2.05; O -1.18 -2.70 0.26; O 2.26 1.19 1.66; O 0.26 -1.38 2.73; O 1.51 1.56 -2.30; In 2.12 -0.69 -2.36; O -1.85 0.66 2.58; O -3.18 -0.71 0.06; In 0.66 -2.99 1.22", "its_own_atoms'_wavenumbers_cm⁻¹": [388, 230, 177], "formation_energy_eV": {"r²SCAN": -1.87, "HSE06": -1.72, "DD-PBE0": -1.4, "HISS": -1.47, "HSE06, relaxed": -1.66}, "of_which_the_images'_correction_in_r²SCAN_eV": 0.12, "to_add_for_a_free_energy_eV": {"against": "1 bar of F₂ and 0.2 bar of O₂"}}, {"charge": "−1", "starting_structures": "45, of which 32 shared their charge with a band, or had no bond to hold it", "it_is": "a fluoride ion, with two electrons trapped near it", "its_anions": [{"atom": "F", "its_metals_(and_how_many_O_each_has)": "In at 2.21 Å (5 O), In at 2.23 Å (4 O), In at 2.37 Å (4 O)", "Bader_charge_e": -0.82}], "trapped_electrons": {"of_the_highest_filled_level": "In with 4 O has 19% (and gains 0.54 e), In with 4 O has 12% (and gains 0.39 e)", "closest_of_those_metals": "In–In at 2.82 Å, against 3.08 in the perfect film"}, "from_the_chosen_site_Å": 0.42, "film's_change": {"furthest_move": "O by 2.20 Å", "move_over_0.5_Å": "6 O, 3 Zn and 1 In", "bonds_broken": "3 In–O and 6 Zn–O", "bonds_made": "5 In–O and 4 Zn–O"}, "atoms_within_3.5_Å_xyz": "F 0.00 0.00 0.00; In -1.44 -1.24 -1.13; In 0.46 0.71 2.07; In -0.39 2.02 -1.17; O -0.26 2.61 0.80; O -1.71 0.74 -2.03; O 0.22 -1.80 -2.18; O 1.53 1.56 -2.08; O -1.06 -2.82 0.38; O 0.42 -1.44 2.69; O -1.68 0.51 2.60; O -3.10 -0.86 0.10; In 2.15 -0.91 -2.26; Zn -3.13 0.68 1.29", "its_own_atoms'_wavenumbers_cm⁻¹": [362, 233, 163], "trapped_electrons'_Kohn–Sham_level_from_the_conduction_edge_eV": {"r²SCAN": 0.08, "HSE06": -0.35, "DD-PBE0": -1.01, "HISS": -0.69, "HSE06, relaxed": -0.56}, "formation_energy_eV": {"r²SCAN": 0.08, "HSE06": -0.07, "DD-PBE0": -0.38, "HISS": -0.34, "HSE06, relaxed": -0.13}, "of_which_the_images'_correction_in_r²SCAN_eV": 0.03, "to_add_for_a_free_energy_eV": {"against": "1 bar of F₂ and 0.2 bar of O₂"}}], "between_the_charges'_forms_in_r²SCAN_Å": {"+1 and −1": 0.2}, "levels_from_the_conduction_edge_eV": {"(+1/−1)": {"r²SCAN": 0.97, "HSE06": 0.82, "DD-PBE0": 0.51, "HISS": 0.57, "HSE06, relaxed": 0.76}}, "stablest_of_these_charges_at_the_conduction_edge,_before_any_hop": {"r²SCAN": "+1", "HSE06": "+1", "DD-PBE0": "+1", "HISS": "+1", "HSE06, relaxed": "+1"}, "those_methods_agree_on_it": true, "formation_energy_of_this_site's_bare_vacancy,_before_any_settling_elsewhere,_by_charge_eV": {"+2": {"r²SCAN": 2.26, "HSE06": 2.27, "DD-PBE0": 2.93, "HISS": 2.99, "HSE06, relaxed": 2.35}, "0": {"r²SCAN": 3.01, "HSE06": 2.62, "DD-PBE0": 2.64, "HISS": 2.78, "HSE06, relaxed": 2.61}}, "energy_of_filling_it_from_½F₂,_with_electrons_at_the_conduction_edge_eV": {"from charge 0 to +1": {"r²SCAN": -4.88, "HSE06": -4.33, "DD-PBE0": -4.04, "HISS": -4.25, "HSE06, relaxed": -4.26}, "from charge +2 to +1": {"r²SCAN": -4.12, "HSE06": -3.98, "DD-PBE0": -4.33, "HISS": -4.47, "HSE06, relaxed": -4.0}}, "if_it_parts_into_that_vacancy_and_a_distant_ion": {"added_ions_compared_in_this_cell": 2, "formation_energy_of_the_lowest_at_−1_eV": {"r²SCAN": -3.27, "HSE06": -3.15, "DD-PBE0": -3.49, "HISS": -3.68, "HSE06, relaxed": -3.18}, "its_sum_with_the_neutral_vacancy's_eV": {"r²SCAN": -0.25, "HSE06": -0.53, "DD-PBE0": -0.85, "HISS": -0.89, "HSE06, relaxed": -0.58}, "that_sum_over_the_searched_form_at_−1_eV": {"r²SCAN": -0.33, "HSE06": -0.46, "DD-PBE0": -0.47, "HISS": -0.56, "HSE06, relaxed": -0.45}, "level_(+1/−1)_with_that_sum,_from_the_conduction_edge_eV": {"r²SCAN": 0.81, "HSE06": 0.59, "DD-PBE0": 0.28, "HISS": 0.29, "HSE06, relaxed": 0.54}}, "notes": ["At charge +1, this is the form into which it settled while its hops were searched, 0.05 eV under the first search's lowest in r²SCAN. ", "At charge −1, in r²SCAN, the highest filled level lies over the conduction edge or within 0.3 eV of it, so in a larger cell the band may take its electrons.", "At charge −1, the film doesn't go back once the defect is undone, but in r²SCAN stays 0.27 eV over where it began.", "In r²SCAN, HSE06, DD-PBE0, HISS and relaxed HSE06 it's a shallow donor here, unless the ion can leave its site behind, and this form at −1 is at most metastable."], "note_on_the_runs": "A run of rough relaxations has up to four, with the time of all and the steps of the longest.", "run_times": ["rough r²SCAN relaxations of a search, in our DFT code, 30 runs (162 atoms): 95 to 1,386 s each on 4 vCPUs (AMD EPYC, Intel Xeon).", "relaxations with a learned potential, and not DFT (162 atoms): 5 s on one shared H100.", "r²SCAN relaxation and single point, in our DFT code, 6 runs (162 atoms): 159 to 406 s each on 8 vCPUs (AMD EPYC, Intel Xeon).", "single points in HSE06, DD-PBE0, HISS, with the search for lower states, in our DFT code, 3 runs (162 atoms): 61 to 93 s each on one H100.", "HSE06 relaxation and single point, in our DFT code, 3 runs (162 atoms): 26 to 36 s each on one H100.", "r²SCAN force constants by finite differences, in our DFT code, 4 runs (162 atoms): 157 to 418 s each on 8 vCPUs (AMD EPYC, Intel Xeon).", "the molecule F₂ in each method, with its modes, in our DFT code (2 atoms): 209 s on 8 vCPUs (AMD EPYC 9755).", "the molecule O₂ in each method, in our DFT code (2 atoms): 66 s on one H200.", "rough r²SCAN relaxations of a search, in our DFT code (162 atoms): 50 s on 8 vCPUs (AMD EPYC).", "single points in HSE06, DD-PBE0, HISS, with the search for lower states, in our DFT code (162 atoms): 48 s on one H200.", "HSE06 relaxation and single point, in our DFT code (162 atoms): 25 s on one H200.", "single points in r²SCAN, HSE06, DD-PBE0, HISS, with the search for lower states, in our DFT code (162 atoms): 124 s on one H200.", "single points in HSE06, with the search for lower states, in our DFT code (162 atoms): 35 s on one H200."]}